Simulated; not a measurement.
{"formula": "MnTiMoO6", "space_group": "P4_2nm", "property": "Bader charges", "method": {"name": "r²SCAN+U (U = 1.7 eV on Mn, 1.4 eV on Ti and 2.7 eV on Mo), with Bader's analysis of the density", "program": "our DFT code", "known_error": "In our tests on over 100 crystals, our DFT code's and VASP's mean charges of an element differed by 0.01 e in the median, and by about 0.3 e at most, in perchlorates, where our DFT code's match a calculation with all the electrons."}, "notes": ["A Bader charge is not an oxidation state: in a salt it's usually smaller, and in an alloy it also counts how the atoms share the space.", "Our own script averages the atoms' charges, and gives any maximum of the density on a bond between two like atoms of a non-metal or metalloid to those atoms.", "The remaining notes are on the crystal's structure and ground state.", "The gap in r²SCAN+U may be too narrow, but a U on Mo or W can also open a gap in a crystal that is really a metal.", "r²SCAN+U can choose the wrong magnetic order, or give one to a crystal that really has none."], "structure": {"cell": {"a": 4.548, "c": 9.254}, "sites": [["Mn", "2a", 0, 0, 0], ["Ti", "2a", 0, 0, 0.338], ["Mo", "2a", 0, 0, 0.667], ["O", "4c", 0.1992, 0.1992, 0.4973], ["O", "4c", 0.2013, 0.2013, 0.8267], ["O", "4c", 0.2049, 0.2049, 0.173]], "relaxed_in": "r²SCAN+U (U = 1.7 eV on Mn, 1.4 eV on Ti and 2.7 eV on Mo)", "starting_structure": "a calculated one from the Alexandria database"}, "values": {"mean_charges_e": {"Mn": 1.88, "Ti": 2.42, "Mo": 2.71, "O": -1.17}, "mean_basin_volumes_Å3": {"Mn": 7.9, "Ti": 6.8, "Mo": 9.2, "O": 12.0}}, "ground_state": {"method": "r²SCAN+U", "program": "our DFT code", "energy_above_hull_meV_per_atom": 62, "magnetic_order": "ferromagnetic"}, "run_times": {"this_property": ["Our DFT code, r²SCAN+U single point with Bader charges (18 atoms, 192 k-points, spin-polarised): 78 s on 4 vCPUs (AMD EPYC)."]}}